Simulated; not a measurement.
{"formula": "BaAg2GeS4", "space_group": "I222", "property": "lattice thermal conductivity", "of": {"temperature_K": 600}, "method": {"name": "the phonons' Boltzmann equation with three-phonon, four-phonon and isotope scattering, and wave-like tunnelling between branches, on forces from r²SCAN", "program": "The DFT code, phono3py 4.13 and FourPhonon 1.3, with our own scripts for the force constants", "known_error": "In our tests near 300 K, some in PBEsol, crystals that were too anharmonic for this method or had imaginary modes came out at 0.3 to 4 times the measured value."}, "notes": ["The crystal is taken as perfectly ordered, and any mixing of its elements on one kind of site, as in a solid solution, would usually lower the conductivity, and greatly if their masses differ widely.", "Wavevectors q are in the reciprocal axes of the conventional cell.", "The remaining notes are on the crystal's structure and ground state.", "r²SCAN puts Cu's and Ag's filled d levels too high, so such a compound's gap is typically 0.6 to 1.1 eV too narrow, and can close."], "caution": "Some of these results are doubtful; see the notes after them.", "values": {"conductivity_W_per_m_K": null}, "structure": {"cell": {"a": 6.743, "b": 7.038, "c": 8.059}, "sites": [["Ag", "4i", 0, 0, 0.3063], ["Ba", "2b", 0.5, 0, 0], ["Ge", "2d", 0, 0.5, 0], ["S", "8k", 0.1896, 0.315, 0.1577]], "relaxed_in": "r²SCAN", "starting_structure": "a calculated one from the Open Quantum Materials Database"}, "ground_state": {"method": "r²SCAN", "program": "dft", "energy_above_hull_meV_per_atom": 0, "magnetic_order": "none"}, "notes_on_the_results": {"notes": ["The conductivity isn't settled, since at 600 K the calculated widths of its phonons are on average 20.8% of their frequencies, counting none as over 100%, and we trust this perturbation theory only up to 8%. Without four-phonon scattering, whose calculated rates are unsure once they are so high, the mean width would be 7.5%. The fitted force constants give no imaginary phonon.", "The solution itself came to 0.39 W/(m K), as a mean over directions. That and the figures below may be far off, and count as no values. In our tests, crystals that were too anharmonic mostly came out at 0.4 to 0.9 times their measured conductivities, but CuI at 4 times. The force constants were fitted to the forces in 178 randomly displaced supercells, with Born charges found by perturbation theory with r²SCAN.", "By direction, the solution came to 0.52 W/(m K) along a, 0.29 along b and 0.35 along c.", "The heat capacity is 1.70 MJ/(m³ K). In displacements as large as classical thermal motion's, the cubic forces are 29% of the harmonic ones. The strongest bonds set that figure, which says little of a loosely held atom. Over all the modes, most of which carry little heat, the phonons' widths are on average 20.8% of their frequencies, and would be 7.5% without four-phonon scattering. Four-phonon collisions make 36% of the scattering of those that carry the heat.", "Half of the heat is carried by phonons below 29 cm⁻¹, and nine tenths below 186, in a spectrum that reaches 403 and whose widest gap runs from 279 to 357. Half is carried by free paths of over 3.9 nm, in modes that hold 0.60% of the heat capacity. Half is carried by phonons that are faster than 1.7 km/s, and half by those that live longer than 2.4 ps. These medians follow whichever modes still carry the heat, so more scattering can raise them.", "By frequency, in steps of 25 cm⁻¹ from zero, the shares of the heat are 42, 19, 12, 8, 4, 1, 3, 2, 2 and 4%, with 4% above 250. By branch, counted from the lowest at each wavevector, the first 6 carry 20, 31, 10, 0, 2 and 3%, and the other 18 together 34%.", "These are the 8 modes with the largest shares of the heat on this mesh of 1,458 wavevectors, each with its number of equivalent wavevectors, its frequency, speed and lifetime, and their joint share: branch 2 at q = (0, 0, 1/9), ×2, 9 cm⁻¹, 2.0 km/s, 51 ps, 4.6%; branch 2 at q = (1/9, 1/9, 0), ×4, 15 cm⁻¹, 1.9 km/s, 17 ps, 2.8%; branch 2 at q = (1/9, 1/9, 1/9), ×8, 17 cm⁻¹, 1.8 km/s, 9.8 ps, 2.8%; branch 3 at q = (0, 0, 1/9), ×2, 15 cm⁻¹, 3.1 km/s, 11 ps, 2.4%; branch 3 at q = (1/9, 0, 1/9), ×4, 29 cm⁻¹, 3.9 km/s, 3.1 ps, 2.3%; branch 2 at q = (1/9, 0, 1/9), ×4, 16 cm⁻¹, 2.0 km/s, 9.5 ps, 1.8%; branch 1 at q = (1/9, 0, 0), ×2, 10 cm⁻¹, 1.9 km/s, 16 ps, 1.8%; branch 3 at q = (1/9, 0, 0), ×2, 25 cm⁻¹, 4.4 km/s, 3.0 ps, 1.7%. The modes nearest Γ also stand for the longer waves that the mesh misses, so their shares, and those of the lowest frequencies, depend on the mesh. The four-phonon rates are sampled at random, so the lifetime and share of a mode that is scattered mostly that way can be far off.", "It would be 46% higher without four-phonon scattering, the same with one isotope of each element, and the same by relaxation times. Tunnelling between modes gives 48% of it, or 0.19 W/(m K), which is left out of the shares of the heat above. Our own correction for the longest sound waves, which phono3py's mesh samples poorly, gives 7% of the conductivity. In grains of 100 nm, whose walls scatter every phonon, it is 0.37 W/(m K), or 95% as much. That includes 0.19 W/(m K) of tunnelling, which was calculated again with the walls' scattering added to the modes' widths. Of the heat in those grains, tunnelling aside, half is carried below 31 cm⁻¹ and nine tenths below 201, and the lowest three branches carry 56%. With tunnelling, the conductivity within such a grain is 0.50 W/(m K) along a, 0.28 along b and 0.32 along c. Tunnelling isn't calculated again for the mean values without four-phonon scattering and with one isotope of each element, but is held at 0.19 W/(m K).", "By the fitted force constants, the lowest optical mode at Γ is 48 cm⁻¹, moving the atoms mostly along c, with 100% of its kinetic energy on Ag; and the lowest mode of the waves that double the cell, at the zone-boundary point q = (0, 0, 1), is 34 cm⁻¹, moving the atoms mostly along c, with 100% of its kinetic energy on Ag. Under 40 cm⁻¹ the fit can be off by tens of cm⁻¹, and can hide a weak instability. A mode can be low because its atoms are heavy, so these shares needn't show which atom is held most loosely.", "At 600 K its phonons are strongly damped. Heat then also shifts their frequencies, which is left out, and can change the value by a third or more.", "A separate calculation of its harmonic spectrum, by frozen waves, found no imaginary mode at its own wavevectors."]}, "run_times": {"this_property": ["Drawing of randomly displaced supercells: 1 s on 4 vCPUs (AMD EPYC).", "r²SCAN single point, 102 runs: from 7 s (32 atoms, 12 k-points) to 19 s (40 atoms, 16 k-points) on 16 vCPUs (AMD EPYC), summing to 18 min.", "r²SCAN single point, 80 runs: from 11 s (24 atoms, 9 k-points) to 26 s (24 atoms, 18 k-points) on 4 vCPUs (AMD EPYC), summing to 24 min.", "r²SCAN DFPT permittivity and Born charges with their ground state (8 atoms, 5×5×5 k-mesh, further k-points of its own for the field's response): 28 s on 16 vCPUs (AMD EPYC).", "phono3py and FourPhonon, phonon Boltzmann transport with three-phonon scattering and randomly sampled four-phonon processes, after a fit of force constants to given forces (8 atoms, 1,458 three-phonon q-points): 5.9 min on 16 vCPUs (AMD EPYC).", "Together these used 8.0 vCPU-hours."]}}